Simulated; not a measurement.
{"formula": "La3Al4Si6", "space_group": "P-3m1", "property": "Bader charges", "method": {"name": "r²SCAN, with Bader's analysis of the density", "program": "our DFT code", "known_error": "In our tests on over 100 crystals, our DFT code's and VASP's mean charges of an element differed by 0.01 e in the median, and by about 0.3 e at most, in perchlorates, where our DFT code's match a calculation with all the electrons."}, "notes": ["Sites are numbered by element in the order of the structure's list, and are given only where an element's atoms differ by 0.05 e or more.", "A Bader charge is not an oxidation state: in a salt it's usually smaller, and in an alloy it also counts how the atoms share the space.", "Our own script averages the atoms' charges, and gives any maximum of the density on a bond between two like atoms of a non-metal or metalloid to those atoms.", "Electrons between the atoms, as in an electride, count as an atom's unless the density has a maximum there."], "values": {"mean_charges_e": {"La": 1.42, "Al": 1.8, "Si": -1.91}, "charges_of_unlike_sites_e": {"Si1": -2.45, "Si2": -0.78, "Si3": -2.5}, "mean_basin_volumes_Å3": {"La": 23.0, "Al": 8.7, "Si": 29.9}}, "structure": {"cell": {"a": 4.193, "c": 18.582}, "sites": [["La", "1a", 0, 0, 0], ["La", "2c", 0, 0, 0.3868], ["Al", "2d", "1/3", "2/3", 0.1406], ["Al", "2d", "1/3", "2/3", 0.7587], ["Si", "2d", "1/3", "2/3", 0.2775], ["Si", "2d", "1/3", "2/3", 0.503], ["Si", "2d", "1/3", "2/3", 0.8955]], "relaxed_in": "r²SCAN", "starting_structure": "a calculated one from the Materials Project"}, "ground_state": {"method": "r²SCAN", "program": "our DFT code", "energy_above_hull_meV_per_atom": 1, "magnetic_order": "none"}, "run_times": {"this_property": ["Our DFT code, r²SCAN single point with Bader charges (13 atoms, 441 k-points): 9 s on 16 vCPUs (AMD EPYC)."]}}